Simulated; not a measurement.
{"formula": "La2(C3H2O6)3·6H2O", "space_group": "R32", "property": "Bader charges", "method": {"name": "r²SCAN+rVV10, with Bader's analysis of the density", "program": "our DFT code", "known_error": "In our tests on over 100 crystals, our DFT code's and VASP's mean charges of an element differed by 0.01 e in the median, and by about 0.3 e at most, in perchlorates, where our DFT code's match a calculation with all the electrons."}, "notes": ["Sites are numbered by element in the order of the structure's list, and are given only where an element's atoms differ by 0.05 e or more.", "A Bader charge is not an oxidation state: in a salt it's usually smaller, and in an alloy it also counts how the atoms share the space.", "Our own script averages the atoms' charges, and gives any maximum of the density on a bond between two like atoms of a non-metal or metalloid to those atoms.", "The remaining notes are on the crystal's structure and ground state.", "The gap in r²SCAN+rVV10 is typically 20 to 30% too narrow, by our tests."], "values": {"mean_charges_e": {"La": 2.35, "H": 0.65, "C": 1.55, "O": -1.26}, "charges_of_unlike_sites_e": {"C1": 1.11, "C2": 1.77}, "mean_basin_volumes_Å3": {"La": 17.3, "H": 1.7, "C": 4.7, "O": 16.3}}, "structure": {"cell": {"a": 9.725, "c": 21.002}, "sites": [["La", "6c", 0, 0, 0.2282], ["H", "18f", 0.0234, 0.832, 0.647], ["H", "18f", 0.0707, 0.5724, 0.7838], ["H", "18f", 0.0923, 0.8436, 0.8759], ["C", "9d", 0.462, 0, 0], ["C", "18f", 0.0189, 0.3073, 0.3918], ["O", "18f", 0.0084, 0.8259, 0.1439], ["O", "18f", 0.0351, 0.2759, 0.7602], ["O", "18f", 0.0573, 0.4929, 0.2683], ["O", "18f", 0.0589, 0.858, 0.3186]], "relaxed_in": "r²SCAN+rVV10", "starting_structure": "a measured one from the Crystallography Open Database"}, "ground_state": {"method": "r²SCAN+rVV10", "program": "our DFT code", "energy_above_hull_meV_per_atom": 74, "magnetic_order": "none"}, "notes_on_the_results": {"notes": ["The basins leave out 13% of the cell, where the density is under 0.001 electrons per bohr³."]}, "run_times": {"this_property": ["Our DFT code, r²SCAN+rVV10 single point with Bader charges (53 atoms, 80 k-points): 26 s on 16 vCPUs (AMD EPYC)."]}}